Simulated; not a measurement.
{"defect": "interstitial C", "place": "1.7 Å into the amorphous Al₂O₃ from interface 2, the C face, (000-1), of 4H-SiC under Al₂O₃", "stack": "Al₂O₃ on 4H-SiC(0001)", "series": ["interstitial C in a stack of Al₂O₃ on 4H-SiC(0001), by its depth at interface 2, the C face, (000-1), of 4H-SiC under Al₂O₃"], "model": "The clean cell has 285 atoms and is 11.1 × 11.1 Å in the plane. It repeats 12 Å of 4H-SiC and 12 Å of amorphous Al₂O₃, with no vacuum. The cell is a periodic stack of 12 Å of 4H-SiC(0001), at its own r²SCAN lattice in the plane, and 12 Å of amorphous Al₂O₃, of about 3.1 g/cm³. The channel's two faces have 13 Si–O, 7 C–Al, 6 C–O, 2 C–H and 2 Si–H bonds. The film has just enough oxygen to close every shell. The learned potentials NEP89 and PET-MAD melted the film and cooled it over about 90 ps, with restraints that kept the faces' chosen bonds, the layers and a small dipole, and kept it from crystallising. It was chosen from several such quenches for a clean gap and a weak field in the channel, in r²SCAN. r²SCAN made and undid 12 defects in it, to let it settle, and relaxed its atoms and its period. A real interface has many local structures, and this is only one model. The disorder of so small a cell leaves a built-in field of about 0.9 V/nm in the film, in HSE06, which shifts its levels with depth.", "method": "Plane-wave PAW DFT in our DFT code, with waves that fade out about a cutoff of 510 eV and end at 561, the one k-point (¼, ¼, ¼) and 0.01 eV of Gaussian smearing. The meta-GGA r²SCAN and the screened hybrid HSE06 each relaxed all the atoms, at a fixed lattice. The learned potential PET-MAD, which knows no charge, relaxed 172 starts near this site and proposed 32 forms. Rough neutral single points, and then the relaxed states' orbitals, suggested which charges could be stable with the Fermi level between about -1.6 and 3.4 eV on HSE06's scale below. No charge past ±4 was tried, nor past ±2 in a cell that differs from the clean one only by an O atom or an added H. r²SCAN relaxed the likeliest forms, and some that were built by rule, with the charge 0, −1, −2, −3 or −4. In each charge that it held, it also relaxed any new form among the lowest two that another learned potential found from those forms and 32 or more distortions. That search had two rounds, whose starts and forms are counted together, repeats included. The second had more and other distortions, and handed up to twice as many forms to r²SCAN. A state had counted only by a dangling bond that the defect had made further out, so its charge and those beside it then had two more rounds of the search from distortions. HSE06 relaxed the lowest of them and further starts, with the charge 0, −1, −2, −3 or −4. Each charge's lowest state was then solved again, in every functional, with a free spin and a search for lower electronic states. A charge counts only if it stays at the defect. Its periodic images are removed by this study's own solution of Komsa and Pasquarello's model, with a Gaussian charge and a fitted dipole between layers of calculated permittivity, lined up at the far atoms. As a check, HSE06 relaxed each state again in a cell of twice the area, without that search. A layer's band edges are calculated apart, in the same functional on a k-mesh, and lined up by the potential at its inner atoms. They are the bulk material's, and lack a thin layer's confinement, though a monolayer's are those of the lone sheet. A crystal's have r²SCAN's shift from spin–orbit coupling, which nothing else has, and a glass's lie in the tails of its bands. No energy has vibrations or temperature.", "known_errors": "Against 10 measured levels of dangling bonds at Si and SiC under SiO₂, HSE06 was 0.58 eV off on average (28% of the gap). That failed our check, as it did no better between like cases than predicting no change. On Si its +1/0 levels were on average 0.31 eV too low (28%), and its 0/−1 levels 0.13 eV too high (12%). On SiC those of a C adatom over a second-layer C, which may not be the measured centre, were 2.01 eV too high (62%). On the hollow site, which was tried afterwards, its +1/0 level was 0.43 eV too low (13%), and its 0/−1 level 0.92 eV too high (28%). Against 46 measured levels of main-group defects in bulk crystals, placed in the middle of such stacks' channels, HSE06 gave a value for 43, and was 0.13 eV off on average (7% of the gap). That missed our marks, but beat predicting no change between like cases. Against 24 measured levels of transition metals placed likewise, HSE06 was 0.18 eV off on average (13% of the gap). That passed our check. Against 9 measured levels in insulators, which are less surely assigned, HSE06 gave a value for 7, and was 0.54 eV off on average (8% of the insulator's calculated gap), mostly too low. That missed our marks, but beat predicting no change between like cases. Against 36 measured valence offsets at insulators, HSE06 was 0.73 eV off on average (36% of their size), mostly too low. That missed our marks, but beat predicting no change between like cases. HSE06's isotropic hyperfine couplings were a median of 22% from 9 measured ones. That missed our marks, but beat predicting no change between like cases. This stack's HSE06 barrier for holes from 4H-SiC into amorphous Al₂O₃, at its (0001) face, is 0.25 eV (14%) under one laboratory's measurement. This stack's HSE06 barrier for electrons from 4H-SiC into amorphous Al₂O₃, at its (0001) face, is 0.89 eV (57%) under one laboratory's measurement. A 4×4 k-mesh moved r²SCAN's formation energies of seven defects by up to 0.03 eV (about 1%) in a stack on Si that is 12 Å wide, and a Si vacancy's by 0.18 eV (about 5%) in one of 11 Å. The search for forms had one round unless the method says two, and it can miss a lower one, above all in a glass. After one round, a harder search put some charge over 0.1 eV lower in r²SCAN in 18 of 70 random defects, by 0.55 eV on average (19% of those formation energies) and up to 1.3. After two, a third round did so in 8 of 50 others, by 0.47 eV on average (23% of those formation energies) and up to 1.0. A state with fewer than two unpaired electrons had our DFT code's light search for lower electronic states, and its standard one lowered none of 180 such states. In 139 defects, VASP's r²SCAN levels on the same structures differed by 0.02 eV on average (0.8% of the first layer's HSE06 gap).", "notes": ["In HSE06 these atoms have left their sites in the clean stack, by up to 2.6 Å: in charge 0, O171 and O174; in charge −1 and −2, O166, O167, O171 and Al263; in charge −3, O166, O171, O174, Al228, O241 and Al263; in charge −4, O166, O171, Al228, O241 and Al263. The energies and levels of such a charge include that rearrangement.", "In charge −4 the atoms ended in different forms in HSE06 and r²SCAN, so part of their difference is one of structure.", "In HSE06's charge −1, −2, −3 and −4 the stack has rebonded well beyond the defect, and an atom over 5 Å away has moved by over 1 Å. Its energy and levels include that rearrangement.", "In HSE06's charge −1, −2, −3 and −4 one of the interface's own C–O bonds has broken (C1–O166), which takes up to two electrons. A level that breaks it may be the stack's own, and not the defect's.", "In HSE06's charge −1 and −2 one of the interface's own C–O bonds has broken (C2–O167), which takes up to two electrons. A level that breaks it may be the stack's own, and not the defect's.", "In HSE06's charge −1, −2, −3 and −4 the added atom has pushed one of the stack's own over 2 Å away. The place given is the added atom's, and the trap may lie several Å from it.", "A cell of twice the area moves HSE06's energy of charge 0 by +0.17 eV, −3 by -0.52 eV and −4 by -0.23 eV, so the values aren't converged to better than that.", "In a cell of twice the area, charge −4 relaxed to other bonds, which is part of its change there.", "In HSE06's charge −1 and −2 the atoms that have moved or rebonded reach nearly or right across the cell, so that form may need its own periodic images. ", "The defect may have further levels in its own layer's wider gap, since a charge whose orbital lies in the bands of 4H-SiC can't be kept on it here.", "A level within about 1 eV of an edge of amorphous Al₂O₃ may be that of a carrier which the glass traps by itself, beside the defect.", "At a level outside the gap of 4H-SiC, one of the two charges would in time give its carrier to those bands. It stays at the defect here, since this thin cell's gap is wider or its own atoms hold it."], "conventions": "Edges, levels and orbitals count from each functional's own valence edge of 4H-SiC, where that layer comes nearest to the defect. A formation energy has the Fermi level there, and exchanges atoms with graphite. A solid element has its r²SCAN structure, a dense k-mesh, and no spin unless it's Cr, Mn, Fe, Co or Ni. Atoms keep their numbers in the clean stack. The near atoms' places count from the defect's centre, with z across the layers. Each is at its periodic image nearest that, so a bond may cross the cell's edge. An IAO charge is an atom's charge in our DFT code's intrinsic atomic orbitals. A distortion includes any shift of whole layers against each other, which so small a cell can exaggerate.", "band_edges_eV": {"HSE06": {"4H-SiC": {"valence": 0.0, "conduction": 3.13}, "amorphous Al₂O₃": {"valence": -2.29, "conduction": 3.14}}, "HISS": {"4H-SiC": {"valence": 0.0, "conduction": 3.67}, "amorphous Al₂O₃": {"valence": -2.62, "conduction": 3.88}}, "TASK": {"4H-SiC": {"valence": 0.0, "conduction": 2.96}, "amorphous Al₂O₃": {"conduction": 4.01}}, "r²SCAN": {"4H-SiC": {"valence": 0.0, "conduction": 2.6}, "amorphous Al₂O₃": {"conduction": 2.51}}, "G₀W₀ from HSE06, in the bulk crystal, on HSE06's scale, with no like correction to the defect's levels": {"known_error": "G₀W₀'s edges aren't shown to be better than the hybrids'. It has no vertex terms or vibrations, its gap of Si is 1.41 eV, or 26% over the 1.12 measured at room temperature, and a start from r²SCAN made seven crystals' gaps 6 to 15% narrower.", "4H-SiC": {"valence": -0.68, "conduction": 3.01}}}, "lowest held charges as the Fermi level rises through the gap of 4H-SiC": {"HSE06": ["0", "−1", "−2", "−4"], "HISS": ["0", "−1", "−2", "−4"], "TASK": ["−1", "−2", "−4"]}, "charge_transition_levels": [{"charges": "0/−1", "eV": {"HSE06": 0.04, "HISS": 0.13, "TASK": -0.56, "r²SCAN": -0.29}, "against 4H-SiC": {"in the gap": ["HSE06", "HISS"], "under the valence edge": ["TASK", "r²SCAN"]}, "in_HSE06": {"both_charges_can_be_the_lowest": true, "mass_weighted_distortion_angstrom_root_u": 23.3, "note": "The two charges differ in their bonds, so the distortion and any relaxation energy include that rebonding, which may have a barrier.", "from the edges of 4H-SiC, eV": {"over_valence": 0.04, "under_conduction": 3.09}, "from the edges of amorphous Al₂O₃, eV": {"over_valence": 2.33, "under_conduction": 3.1}, "at the fixed atoms of charge 0": {"vertical_level_eV": 3.55, "relaxation_energy_eV": 3.51}}}, {"charges": "−1/−2", "eV": {"HSE06": 1.88, "HISS": 2.3, "TASK": 1.47, "r²SCAN": 1.49}, "against 4H-SiC": {"in the gap": ["HSE06", "HISS", "TASK", "r²SCAN"]}, "in_HSE06": {"both_charges_can_be_the_lowest": true, "mass_weighted_distortion_angstrom_root_u": 1.9, "from the edges of 4H-SiC, eV": {"over_valence": 1.88, "under_conduction": 1.26}, "from the edges of amorphous Al₂O₃, eV": {"over_valence": 4.17, "under_conduction": 1.27}, "at the fixed atoms of charge −1": {"vertical_level_eV": 2.52, "relaxation_energy_eV": 0.64}, "at the fixed atoms of charge −2": {"vertical_level_eV": 1.24, "relaxation_energy_eV": 0.64}}}, {"charges": "−2/−3", "eV": {"HSE06": 3.53, "HISS": 4.12, "TASK": 2.46, "r²SCAN": 2.58}, "against 4H-SiC": {"over the conduction edge": ["HSE06", "HISS"], "in the gap": ["TASK", "r²SCAN"]}, "in_HSE06": {"both_charges_can_be_the_lowest": false, "mass_weighted_distortion_angstrom_root_u": 19.9, "note": "The two charges differ in their bonds, so the distortion and any relaxation energy include that rebonding, which may have a barrier.", "from the edges of 4H-SiC, eV": {"over_valence": 3.53, "under_conduction": -0.39}, "from the edges of amorphous Al₂O₃, eV": {"over_valence": 5.82, "under_conduction": -0.39}, "at the fixed atoms of charge −3": {"vertical_level_eV": 0.5, "relaxation_energy_eV": 3.03}}}, {"charges": "−2/−4", "eV": {"HSE06": 2.78, "HISS": 3.18, "TASK": 2.18, "r²SCAN": 2.39}, "against 4H-SiC": {"in the gap": ["HSE06", "HISS", "TASK", "r²SCAN"]}, "in_HSE06": {"both_charges_can_be_the_lowest": true, "mass_weighted_distortion_angstrom_root_u": 20.8, "note": "The two charges differ in their bonds, so the distortion and any relaxation energy include that rebonding, which may have a barrier.", "from the edges of 4H-SiC, eV": {"over_valence": 2.78, "under_conduction": 0.35}, "from the edges of amorphous Al₂O₃, eV": {"over_valence": 5.08, "under_conduction": 0.36}}}, {"charges": "−3/−4", "eV": {"HSE06": 2.03, "HISS": 2.25, "TASK": 1.89, "r²SCAN": 2.21}, "against 4H-SiC": {"in the gap": ["HSE06", "HISS", "TASK", "r²SCAN"]}, "in_HSE06": {"both_charges_can_be_the_lowest": false, "mass_weighted_distortion_angstrom_root_u": 10.8, "note": "The two charges differ in their bonds, so the distortion and any relaxation energy include that rebonding, which may have a barrier.", "from the edges of 4H-SiC, eV": {"over_valence": 2.03, "under_conduction": 1.1}, "from the edges of amorphous Al₂O₃, eV": {"over_valence": 4.33, "under_conduction": 1.11}, "at the fixed atoms of charge −3": {"vertical_level_eV": 3.86, "relaxation_energy_eV": 1.83}, "eV in a cell of twice the area": 2.32}}], "U = E(q+1) + E(q−1) − 2E(q), in eV, by q": {"−1": {"HSE06": 1.84, "HISS": 2.17, "TASK": 2.03, "r²SCAN": 1.78}}, "charge_states": [{"charge": "0", "formation_energy_eV": {"HSE06": 2.32, "HISS": 2.49, "r²SCAN": 2.33}, "in_HSE06": {"net_spin_moment_mu_B": 0, "atoms": [{"atom": "C286", "bonds_angstrom": {"O171": 1.261, "O166": 1.298, "Al251": 2.025}, "bond_angles_degrees": [97.6, 122.5, 138.3], "iao_charge": 0.29}, {"atom": "C8", "bonds_angstrom": {"Si20": 1.842, "Si24": 1.856, "Si17": 1.883, "Al207": 2.027}, "bond_angles_degrees": [94.6, 98.0, 107.5, 109.5, 111.5, 134.3], "iao_charge": -1.1, "iao_charge_in_the_clean_stack": -0.56}, {"atom": "O171", "bonds_angstrom": {"C286": 1.261, "Al263": 1.892, "Al207": 2.26}, "bond_angles_degrees": [111.5, 119.9, 125.7], "iao_charge": -0.47, "iao_charge_in_the_clean_stack": -0.62}, {"atom": "O166", "bonds_angstrom": {"C286": 1.298, "C1": 1.511}, "bond_angles_degrees": [137.0], "iao_charge": -0.25, "iao_charge_in_the_clean_stack": -0.68}, {"atom": "Al251", "bonds_angstrom": {"O229": 1.768, "O227": 1.771, "O239": 1.817, "C286": 2.025}, "bond_angles_degrees": [89.4, 97.5, 98.2, 112.9, 112.9, 142.9], "iao_charge": 1.23, "iao_charge_in_the_clean_stack": 1.34}, {"atom": "O174", "bonds_angstrom": {"Al263": 1.741, "Al277": 1.774, "Al234": 1.823}, "bond_angles_degrees": [88.5, 119.5, 147.7], "iao_charge": -0.91, "iao_charge_in_the_clean_stack": -0.87}, {"atom": "Al207", "bonds_angstrom": {"O170": 1.794, "O237": 1.803, "O178": 1.828, "C8": 2.027, "O171": 2.26}, "iao_charge": 1.16, "iao_charge_in_the_clean_stack": 1.28}, {"atom": "O282", "bonds_angstrom": {"Al270": 1.719, "Al183": 1.815, "Al222": 1.956}, "bond_angles_degrees": [96.6, 124.5, 126.7], "iao_charge": -0.91, "iao_charge_in_the_clean_stack": -0.93}], "new_bonds_angstrom": {"C8–Al207": 2.03, "O166–C286": 1.3, "O171–C286": 1.26, "Al208–O230": 2.25, "O218–Al228": 1.93, "Al222–O282": 1.96, "O247–Al263": 1.9, "Al251–C286": 2.03}, "broken_bonds_angstrom": {"C8–O171": 2.79, "O166–Al251": 2.55, "O174–Al251": 3.48, "Al207–O282": 3.12, "Al209–O252": 2.44, "Al234–O247": 3.05, "O239–Al255": 2.86}, "largest_move_of_a_host_atom_angstrom": {"beyond": 0.76}, "localised_orbitals": [{"eV": 3.14, "spin": "both", "filling": 0.0, "share_on_the_near_atoms": 0.89, "largest_shares": {"C286": 0.45, "O166": 0.15, "O171": 0.11}}], "included_correction_for_periodic_images_eV": -0.01, "near_atoms_angstrom": {"C286": [0.0, 0.0, 0.0], "O171": [1.25, 0.06, 0.15], "O166": [-0.81, -0.11, 1.01], "Al251": [-1.33, -0.41, -1.47], "C1": [-0.72, -0.1, 2.51], "O178": [0.84, -2.63, -0.36], "Al263": [2.38, 1.4, -0.58], "O227": [-1.57, -2.13], "O229": [-2.66, 0.6, -0.89], "O174": [1.21, 1.95, -1.74], "Al207": [2.11, -1.93, 0.76], "O167": [1.78, 2.42, 1.0], "Al249": [-0.72, -3.06, 0.48], "O212": [1.78, -1.25, -2.57], "Si16": [-0.32, 1.69, 3.04], "Si20": [0.52, -1.42, 3.15], "C8": [2.21, -0.98, 2.55], "Al277": [-0.24, 2.93, -2.05], "O239": [-1.78, 0.01, -3.18], "O237": [3.55, -1.36, -0.17], "Al183": [1.13, -2.96, -2.17], "Si17": [2.64, 0.77, 3.09], "Al222": [3.44, -1.35, -1.97], "Al234": [1.71, 2.21, -3.47], "O170": [2.81, -3.54, 1.17], "O282": [2.91, -3.24, -1.96], "Si24": [3.5, -2.12, 3.25], "Al270": [3.66, -4.46, -1.01]}}, "change of HSE06's formation energy in a cell of twice the area, eV": 0.17, "higher_forms_without_the_electronic_search": {"r²SCAN": [{"eV_higher": 0.25, "net_spin_moment_mu_B": 0, "new_bonds_angstrom": {"C8–Al207": 2.02, "O171–C286": 1.27, "O174–C286": 1.32, "O218–Al228": 1.98, "Al222–O282": 2.01, "O232–Al234": 1.94, "O247–Al263": 1.84, "Al251–C286": 1.98}, "broken_bonds_angstrom": {"C8–O171": 2.92, "O174–Al251": 2.99, "Al207–O282": 3.2, "Al234–O247": 4.34, "O239–Al255": 2.59}}, {"eV_higher": 0.46, "net_spin_moment_mu_B": 0, "new_bonds_angstrom": {"C8–Al207": 2.03, "O171–C286": 1.28, "O174–C286": 1.32, "O218–Al228": 2.11, "Al222–O282": 1.77, "O247–Al263": 1.89, "Al251–C286": 1.96}, "broken_bonds_angstrom": {"C8–O171": 2.93, "O174–Al251": 2.89, "Al207–O282": 3.16, "Al222–O247": 2.97}}, {"eV_higher": 0.56, "net_spin_moment_mu_B": 0, "new_bonds_angstrom": {"C8–Al207": 2.09, "O166–C286": 1.34, "O171–C286": 1.25, "O174–Al234": 1.74, "Al197–O278": 2.23, "O218–Al228": 1.93, "Al222–O282": 2.04, "O247–Al263": 1.85, "Al263–C286": 2.0}, "broken_bonds_angstrom": {"C1–O166": 4.11, "C8–O171": 2.84, "O171–Al263": 3.04, "O174–Al251": 4.19, "Al207–O282": 3.37, "Al209–O252": 2.42, "Al234–O247": 3.26, "O239–Al255": 2.81}}, {"eV_higher": 0.68, "net_spin_moment_mu_B": 0, "new_bonds_angstrom": {"C8–Al207": 2.04, "O166–Al277": 1.94, "O166–C286": 1.27, "O171–C286": 1.29, "O174–Al234": 1.74, "O218–Al228": 1.93, "Al222–O282": 1.98, "O247–Al263": 1.88, "Al251–C286": 1.97}, "broken_bonds_angstrom": {"C1–O166": 3.69, "C8–O171": 2.96, "O166–Al251": 2.58, "O174–Al251": 4.09, "Al207–O282": 3.12, "Al209–O252": 2.43, "Al234–O247": 3.24, "O239–Al255": 2.8}}, {"eV_higher": 0.85, "net_spin_moment_mu_B": 0, "new_bonds_angstrom": {"C8–Al207": 2.03, "O166–C286": 1.35, "O171–Al251": 1.74, "O171–C286": 1.28, "O174–Al234": 1.79, "Al208–O230": 2.2, "O218–Al228": 1.91, "Al222–O282": 1.97, "O239–Al251": 1.8, "O247–Al263": 1.93, "Al263–C286": 2.34}, "broken_bonds_angstrom": {"C8–O171": 4.29, "O166–Al251": 2.75, "O171–Al207": 3.47, "O171–Al263": 2.7, "O174–Al251": 3.92, "Al207–O282": 3.08, "Al209–O252": 2.44, "Al234–O247": 3.11, "O239–Al255": 2.87}}, {"eV_higher": 1.0, "net_spin_moment_mu_B": 0, "new_bonds_angstrom": {"C8–Al207": 2.05, "O166–C286": 1.43, "O170–Al244": 2.27, "O171–C286": 1.37, "O174–C286": 1.52, "O218–Al228": 2.28, "Al222–O282": 1.78, "O239–Al251": 1.86, "O247–Al263": 1.95, "Al251–C286": 1.98}, "broken_bonds_angstrom": {"C8–O171": 2.8, "O166–Al251": 2.4, "O174–Al251": 2.77, "Al207–O282": 3.23, "Al222–O247": 2.91, "O239–Al255": 2.75}}, {"eV_higher": 1.32, "net_spin_moment_mu_B": 0, "new_bonds_angstrom": {"C8–Al207": 2.02, "O171–C286": 1.39, "O174–Al234": 2.09, "O174–C286": 1.53, "O212–C286": 1.45, "O218–Al228": 2.26, "Al222–O282": 1.96, "Al251–C286": 2.07}, "broken_bonds_angstrom": {"C8–O171": 2.83, "O174–Al251": 2.96, "Al183–O212": 2.39, "Al207–O282": 3.06}}, {"eV_higher": 1.42, "net_spin_moment_mu_B": 0, "new_bonds_angstrom": {"C8–Al207": 1.95, "O171–C286": 1.29, "O178–C286": 1.35, "O218–Al228": 2.2, "Al222–O282": 1.78, "O247–Al263": 1.96, "Al251–C286": 1.97}, "broken_bonds_angstrom": {"C8–O171": 2.85, "Al207–O282": 3.07, "Al222–O247": 3.06}}, {"eV_higher": 2.16, "net_spin_moment_mu_B": 0, "new_bonds_angstrom": {"O174–C286": 1.28, "Al251–C286": 1.96, "Al277–C286": 1.98}, "broken_bonds_angstrom": {"O174–Al251": 2.79, "O174–Al277": 2.9}}, {"eV_higher": 3.09, "net_spin_moment_mu_B": 0, "new_bonds_angstrom": {"O166–Al249": 2.07, "O178–C286": 1.51, "O212–C286": 1.49, "Al263–C286": 2.12}, "broken_bonds_angstrom": {"Al183–O212": 2.61, "Al193–O256": 2.87}}]}}, {"charge": "−1", "formation_energy_eV": {"HSE06": 2.36, "HISS": 2.62, "r²SCAN": 2.03}, "in_HSE06": {"net_spin_moment_mu_B": 1, "atoms": [{"atom": "C286", "bonds_angstrom": {"O167": 1.256, "O166": 1.257, "O171": 1.279}, "bond_angles_degrees": [117.0, 117.2, 125.7], "iao_charge": 0.77}, {"atom": "C2", "bonds_angstrom": {"Si16": 1.851, "Si18": 1.856, "Si17": 1.857}, "bond_angles_degrees": [115.4, 115.5, 116.3], "iao_charge": -0.83, "iao_charge_in_the_clean_stack": -0.58}, {"atom": "C1", "bonds_angstrom": {"Si30": 1.868, "Si16": 1.875, "Si20": 1.89, "Al251": 2.021}, "bond_angles_degrees": [96.7, 103.1, 107.1, 109.9, 110.3, 128.5], "iao_charge": -1.1, "iao_charge_in_the_clean_stack": -0.55}, {"atom": "O166", "bonds_angstrom": {"C286": 1.257, "Al277": 1.863}, "bond_angles_degrees": [131.1], "iao_charge": -0.52, "iao_charge_in_the_clean_stack": -0.68}, {"atom": "O167", "bonds_angstrom": {"C286": 1.256, "Al263": 1.745}, "bond_angles_degrees": [122.4], "iao_charge": -0.53, "iao_charge_in_the_clean_stack": -0.64}, {"atom": "C8", "bonds_angstrom": {"Si24": 1.857, "Si20": 1.86, "Si17": 1.872, "Al207": 2.072}, "bond_angles_degrees": [95.4, 99.7, 105.6, 108.4, 113.2, 133.8], "iao_charge": -1.11, "iao_charge_in_the_clean_stack": -0.56}, {"atom": "O171", "bonds_angstrom": {"C286": 1.279, "Al251": 1.945, "Al207": 2.005}, "bond_angles_degrees": [108.2, 114.6, 132.3], "iao_charge": -0.51, "iao_charge_in_the_clean_stack": -0.62}, {"atom": "Al251", "bonds_angstrom": {"O229": 1.833, "O227": 1.877, "O173": 1.912, "O171": 1.945, "C1": 2.021}, "iao_charge": 1.15, "iao_charge_in_the_clean_stack": 1.34}], "new_bonds_angstrom": {"C1–Al251": 2.02, "C8–Al207": 2.07, "O166–Al277": 1.86, "O166–C286": 1.26, "O167–C286": 1.26, "O170–Al244": 2.25, "O171–Al251": 1.95, "O171–C286": 1.28, "O173–Al251": 1.91, "O174–Al234": 1.74, "Al197–O278": 2.17, "O198–Al214": 2.05, "Al208–O230": 2.0, "O218–Al228": 1.92, "Al222–O282": 2.22, "O226–Al268": 2.17, "O247–Al263": 1.76, "Al254–O282": 2.12}, "broken_bonds_angstrom": {"C1–O166": 3.5, "C2–O167": 3.0, "C8–O171": 2.85, "O166–Al251": 2.67, "O167–Al214": 3.76, "O171–Al263": 3.65, "O173–Al249": 2.94, "O174–Al251": 5.17, "Al188–O283": 2.78, "O203–Al267": 2.97, "Al207–O282": 3.63, "O227–Al255": 2.63, "O230–Al279": 2.87, "Al234–O247": 3.62}, "largest_move_of_a_host_atom_angstrom": {"within 5 Å": 2.28, "beyond": 1.17}, "hirshfeld_spins": {"C2": 0.6}, "hyperfine_couplings_MHz": [{"atom": "C2", "isotope": "C-13", "isotropic": 87.8, "principal_values": [23.4, 23.5, 216.6]}, {"atom": "Si17", "isotope": "Si-29", "isotropic": 31.4, "principal_values": [30.2, 31.0, 33.0]}, {"atom": "Si18", "isotope": "Si-29", "isotropic": 30.6, "principal_values": [29.1, 30.1, 32.6]}, {"atom": "C31", "isotope": "C-13", "isotropic": 23.3, "principal_values": [18.7, 18.9, 32.3]}], "localised_orbitals": [{"eV": 2.53, "spin": "down", "filling": 0.0, "share_on_the_near_atoms": 0.59, "largest_shares": {"C2": 0.54}}], "included_correction_for_periodic_images_eV": 0.08, "near_atoms_angstrom": {"O171": [-0.76, 0.17], "C286": [0.88, 0.44, -0.14], "O166": [-0.03, 1.17, -0.62], "Al251": [-1.32, -0.79, 0.64], "O167": [0.8, 0.11], "O229": [-2.47, 0.14, -0.43], "C1": [-0.91, -0.13, 2.51], "O227": [-1.36, -2.23], "Al207": [2.11, -1.92, 0.7], "Al277": [0.04, 2.52, -1.9], "Al249": [-0.36, -3.38, 0.35], "O178": [1.22, -3.16, -0.47], "Si20": [0.4, -1.36, 3.11], "C8": [2.13, -0.96, 2.54], "Si16": [-0.46, 1.6, 3.06], "O212": [2.04, -1.31, -2.52], "O173": [-2.74, -1.92, 1.27], "O174": [2.23, -2.09], "Al263": [3.06, 1.59, -1.08], "C2": [1.29, 2.08, 2.72], "Si17": [2.56, 0.77, 3.1], "Si30": [-2.57, -0.54, 3.26], "Si24": [3.42, -2.07, 3.3], "Si18": [1.75, 3.82, 3.17]}}, "higher_forms_without_the_electronic_search": {"HSE06": [{"eV_higher": 1.07, "net_spin_moment_mu_B": 1, "new_bonds_angstrom": {"C8–Al207": 2.08, "O166–Al277": 2.08, "O166–C286": 1.33, "O171–C286": 1.25, "O174–Al234": 1.74, "Al197–O278": 2.25, "Al208–O230": 2.08, "O218–Al228": 1.95, "Al222–O282": 2.11, "Al254–O282": 2.25, "Al263–C286": 2.01}, "broken_bonds_angstrom": {"C1–O166": 3.95, "C8–O171": 2.88, "O171–Al263": 3.04, "O174–Al251": 4.19, "Al207–O282": 3.45, "Al209–O252": 2.44, "Al234–O247": 3.26, "O239–Al255": 2.82}}, {"eV_higher": 1.17, "net_spin_moment_mu_B": 1, "new_bonds_angstrom": {"C8–Al207": 2.03, "O166–Al277": 1.91, "O166–C286": 1.27, "O171–C286": 1.28, "O174–Al234": 1.74, "Al208–O230": 2.08, "O218–Al228": 1.94, "Al222–O282": 1.99, "O239–Al251": 1.83, "O247–Al263": 1.88, "Al251–C286": 1.97}, "broken_bonds_angstrom": {"C1–O166": 3.59, "C8–O171": 3.0, "O166–Al251": 2.56, "O174–Al251": 4.11, "Al207–O282": 3.15, "Al209–O252": 2.44, "Al234–O247": 3.26, "O239–Al255": 2.8}}], "r²SCAN": [{"eV_higher": 0.85, "net_spin_moment_mu_B": 1, "new_bonds_angstrom": {"C8–Al207": 2.08, "O166–Al277": 2.05, "O166–C286": 1.34, "O171–C286": 1.25, "O174–Al234": 1.74, "O218–Al228": 1.94, "O239–Al251": 1.83, "Al254–O282": 2.28, "Al263–C286": 2.0}, "broken_bonds_angstrom": {"C1–O166": 3.96, "C8–O171": 2.88, "O171–Al263": 3.05, "O174–Al251": 4.19, "Al207–O282": 3.43, "Al209–O252": 2.42, "Al234–O247": 3.25, "O239–Al255": 2.81}}, {"eV_higher": 0.9, "net_spin_moment_mu_B": 1, "new_bonds_angstrom": {"C8–Al207": 2.03, "O166–Al277": 1.92, "O166–C286": 1.28, "O171–C286": 1.29, "O174–Al234": 1.74, "O218–Al228": 1.93, "Al222–O282": 1.99, "O239–Al251": 1.83, "O247–Al263": 1.89, "Al251–C286": 1.97}, "broken_bonds_angstrom": {"C1–O166": 3.57, "C8–O171": 2.98, "O166–Al251": 2.57, "O174–Al251": 4.1, "Al207–O282": 3.13, "Al209–O252": 2.43, "Al234–O247": 3.24, "O239–Al255": 2.8}}, {"eV_higher": 1.3, "net_spin_moment_mu_B": 1, "new_bonds_angstrom": {"C1–Al251": 2.11, "C8–Al207": 2.05, "O166–C286": 1.26, "O170–Al244": 2.24, "O171–C286": 1.32, "O173–Al251": 2.01, "O174–Al234": 1.74, "Al186–O284": 2.25, "Al208–O230": 1.96, "O218–Al228": 1.89, "Al222–O282": 1.99, "O247–Al263": 1.78, "Al251–C286": 1.99}, "broken_bonds_angstrom": {"C1–O166": 3.52, "C8–O171": 2.93, "O166–Al251": 2.57, "O167–Al263": 2.71, "O173–Al249": 2.58, "O174–Al251": 4.92, "Al188–O283": 2.41, "Al207–O282": 3.32, "O227–Al255": 2.43, "Al234–O247": 3.42}}, {"eV_higher": 1.71, "net_spin_moment_mu_B": 1, "new_bonds_angstrom": {"C8–Al207": 2.04, "O166–Al249": 2.11, "O166–C286": 1.26, "O171–C286": 1.29, "O174–Al234": 1.8, "Al208–O230": 2.15, "O218–Al228": 1.91, "Al222–O282": 2.07, "O239–Al251": 1.83, "O247–Al263": 1.9, "Al251–C286": 1.95}, "broken_bonds_angstrom": {"C1–O166": 2.39, "C8–O171": 2.9, "O174–Al251": 3.63, "Al207–O282": 3.33, "Al209–O252": 2.38, "Al234–O247": 3.06, "O239–Al255": 2.84}}, {"eV_higher": 1.95, "net_spin_moment_mu_B": 1, "new_bonds_angstrom": {"C8–Al207": 2.04, "O166–C286": 1.41, "O171–C286": 1.36, "O174–Al234": 1.79, "Al208–O230": 2.18, "O218–Al228": 1.93, "Al222–O282": 1.99, "O239–Al251": 1.86, "O247–Al263": 1.93, "Al251–C286": 1.96}, "broken_bonds_angstrom": {"C8–O171": 2.8, "O166–Al251": 2.46, "O174–Al251": 3.53, "Al207–O282": 3.2, "Al209–O252": 2.42, "Al234–O247": 3.0, "O239–Al255": 2.81}}, {"eV_higher": 2.47, "net_spin_moment_mu_B": 1, "new_bonds_angstrom": {"C8–Al207": 2.04, "O171–C286": 1.38, "O174–C286": 1.41, "Al222–O282": 1.78, "O247–Al263": 1.95, "Al251–C286": 1.9}, "broken_bonds_angstrom": {"C8–O171": 2.92, "O174–Al251": 2.99, "Al207–O282": 3.2, "Al222–O247": 2.88}}, {"eV_higher": 3.07, "net_spin_moment_mu_B": 1, "new_bonds_angstrom": {"C8–Al207": 2.09, "O166–C286": 1.44, "O170–Al244": 2.2, "O171–Al251": 1.71, "O171–C286": 1.33, "O174–Al234": 1.81, "Al207–C286": 2.2, "O218–Al228": 2.02, "Al254–O282": 2.05, "Al263–C286": 2.12}, "broken_bonds_angstrom": {"C8–O171": 4.17, "O166–Al251": 2.69, "O171–Al207": 2.97, "O171–Al263": 2.59, "O174–Al251": 3.7, "Al207–O282": 3.69, "O239–Al255": 2.83}}, {"eV_higher": 3.55, "net_spin_moment_mu_B": 1, "new_bonds_angstrom": {"C8–Al207": 1.98, "O171–C286": 1.39, "O178–C286": 1.47, "O218–Al228": 2.17, "Al222–O282": 1.77, "O247–Al263": 2.0, "Al251–C286": 1.92}, "broken_bonds_angstrom": {"C8–O171": 2.87, "Al207–O282": 3.07, "Al222–O247": 3.11}}, {"eV_higher": 3.7, "net_spin_moment_mu_B": 1, "new_bonds_angstrom": {"O174–Al234": 1.99, "O174–C286": 1.42, "Al251–C286": 1.89, "Al277–C286": 1.9}, "broken_bonds_angstrom": {"O174–Al251": 3.02, "O174–Al277": 2.67}}, {"eV_higher": 4.27, "net_spin_moment_mu_B": 1, "new_bonds_angstrom": {"O174–Al234": 1.91, "O174–C286": 1.43, "Al251–C286": 1.97, "Al263–C286": 1.92}, "broken_bonds_angstrom": {"O174–Al251": 3.03, "O174–Al263": 2.33}}, {"eV_higher": 4.49, "net_spin_moment_mu_B": 1, "new_bonds_angstrom": {"O170–Al244": 2.21, "Al207–C286": 2.19, "O212–C286": 1.48, "Al251–C286": 2.12, "Al263–C286": 2.12}, "broken_bonds_angstrom": {"Al207–O282": 3.06}}]}}, {"charge": "−2", "formation_energy_eV": {"HSE06": 4.24, "HISS": 4.92, "r²SCAN": 3.52}, "in_HSE06": {"net_spin_moment_mu_B": 0, "atoms": [{"atom": "C286", "bonds_angstrom": {"O167": 1.249, "O166": 1.258, "O171": 1.28}, "bond_angles_degrees": [115.8, 117.2, 127.0], "iao_charge": 0.78}, {"atom": "C1", "bonds_angstrom": {"Si30": 1.858, "Si20": 1.884, "Si16": 1.898, "Al251": 2.011}, "bond_angles_degrees": [96.6, 102.5, 108.8, 109.7, 110.7, 127.5], "iao_charge": -1.1, "iao_charge_in_the_clean_stack": -0.55}, {"atom": "O166", "bonds_angstrom": {"C286": 1.258, "Al277": 1.841}, "bond_angles_degrees": [132.8], "iao_charge": -0.52, "iao_charge_in_the_clean_stack": -0.68}, {"atom": "C2", "bonds_angstrom": {"Si18": 1.807, "Si16": 1.811, "Si17": 1.819}, "bond_angles_degrees": [111.2, 111.4, 112.1], "iao_charge": -1.19, "iao_charge_in_the_clean_stack": -0.58}, {"atom": "O167", "bonds_angstrom": {"C286": 1.249, "Al263": 1.728}, "bond_angles_degrees": [125.8], "iao_charge": -0.52, "iao_charge_in_the_clean_stack": -0.64}, {"atom": "C8", "bonds_angstrom": {"Si24": 1.852, "Si20": 1.858, "Si17": 1.901, "Al207": 2.063}, "bond_angles_degrees": [95.3, 99.8, 107.4, 108.1, 112.8, 132.8], "iao_charge": -1.11, "iao_charge_in_the_clean_stack": -0.56}, {"atom": "O171", "bonds_angstrom": {"C286": 1.28, "Al251": 1.925, "Al207": 2.016}, "bond_angles_degrees": [110.5, 112.2, 133.1], "iao_charge": -0.51, "iao_charge_in_the_clean_stack": -0.62}, {"atom": "Al251", "bonds_angstrom": {"O229": 1.839, "O227": 1.892, "O173": 1.911, "O171": 1.925, "C1": 2.011}, "iao_charge": 1.15, "iao_charge_in_the_clean_stack": 1.34}], "new_bonds_angstrom": {"C1–Al251": 2.01, "O166–Al277": 1.84, "O166–C286": 1.26, "O167–C286": 1.25, "O170–Al244": 2.22, "O171–Al251": 1.93, "O171–C286": 1.28, "O173–Al251": 1.91, "O174–Al234": 1.73, "Al197–O278": 2.17, "O198–Al214": 2.16, "Al208–O230": 1.99, "O218–Al228": 1.93, "O226–Al268": 2.17, "O247–Al263": 1.76, "Al254–O282": 2.05}, "broken_bonds_angstrom": {"C1–O166": 3.56, "C2–O167": 3.04, "C8–O171": 2.85, "O166–Al251": 2.7, "O167–Al214": 3.82, "O171–Al263": 3.71, "O173–Al249": 2.95, "O174–Al251": 5.25, "Al188–O283": 2.78, "O203–Al267": 3.03, "Al207–O282": 3.7, "O227–Al255": 2.62, "O230–Al279": 2.89, "Al234–O247": 3.63}, "largest_move_of_a_host_atom_angstrom": {"within 5 Å": 2.33, "beyond": 1.2}, "localised_orbitals": [{"eV": 1.43, "spin": "both", "filling": 1.0, "share_on_the_near_atoms": 0.58, "largest_shares": {"C2": 0.54}}], "included_correction_for_periodic_images_eV": 0.3, "near_atoms_angstrom": {"O171": [0.54, -0.77, 0.17], "C286": [0.9, 0.4, -0.2], "O166": [0.0, 1.14, -0.68], "Al251": [-1.32, -0.79, 0.67], "O167": [0.68, -0.04], "O229": [-2.46, 0.15, -0.42], "O227": [-1.37, -2.23], "C1": [-0.91, -0.13, 2.52], "Al207": [2.12, -1.91, 0.71], "Al277": [0.04, 2.52, -1.91], "Al249": [-0.35, -3.37, 0.34], "Si20": [0.41, -1.35, 3.11], "O178": [1.23, -3.15, -0.48], "C8": [2.13, -0.95, 2.53], "Si16": [-0.39, 1.62, 3.03], "C2": [1.29, 2.09, 2.53], "O212": [2.07, -1.34, -2.53], "O173": [-2.74, -1.91, 1.27], "O174": [1.89, 2.29, -2.12], "Al263": [3.07, 1.63, -1.12], "Si17": [2.5, 0.84, 3.05], "Si30": [-2.56, -0.53, 3.27], "Si24": [3.41, -2.05, 3.3], "Si18": [1.72, 3.74, 3.13]}}, "higher_forms_without_the_electronic_search": {"HSE06": [{"eV_higher": 0.12, "net_spin_moment_mu_B": 0, "new_bonds_angstrom": {"C1–Al251": 2.04, "C8–Al207": 2.09, "O166–Al277": 1.88, "O166–C286": 1.28, "O170–Al244": 2.21, "O171–Al251": 2.04, "O171–C286": 1.28, "O173–Al251": 2.04, "O174–Al234": 1.73, "Al197–O278": 2.13, "Al208–O230": 2.03, "O218–Al228": 1.94, "O226–Al268": 2.12, "O247–Al263": 1.83, "Al254–O282": 2.05, "Al263–C286": 2.05}, "broken_bonds_angstrom": {"C1–O166": 3.49, "C8–O171": 2.78, "O166–Al251": 2.41, "O167–Al263": 2.39, "O171–Al263": 3.09, "O173–Al249": 2.82, "O174–Al251": 4.95, "Al188–O283": 2.44, "O203–Al267": 2.87, "Al207–O282": 3.66, "O227–Al255": 2.59, "O230–Al279": 2.83, "Al234–O247": 3.43}}, {"eV_higher": 0.32, "net_spin_moment_mu_B": 0, "new_bonds_angstrom": {"C1–Al251": 2.05, "O166–Al277": 1.81, "O166–C286": 1.26, "O170–Al244": 2.19, "O171–C286": 1.3, "O173–Al251": 1.94, "O174–Al234": 1.74, "Al197–O278": 2.16, "Al208–O230": 2.08, "O218–Al228": 1.95, "O226–Al268": 2.12, "Al251–C286": 2.01, "Al254–O282": 2.05}, "broken_bonds_angstrom": {"C1–O166": 3.52, "C8–O171": 2.92, "O166–Al251": 2.57, "O173–Al249": 2.83, "O174–Al251": 4.95, "Al188–O283": 2.36, "O203–Al267": 2.94, "Al207–O282": 3.64, "O227–Al255": 2.55, "O230–Al279": 2.75, "Al234–O247": 3.34}}], "r²SCAN": [{"eV_higher": 0.2, "net_spin_moment_mu_B": 0, "new_bonds_angstrom": {"C1–Al251": 2.05, "O166–Al277": 1.81, "O166–C286": 1.26, "O170–Al244": 2.19, "O171–C286": 1.31, "O173–Al251": 1.93, "O174–Al234": 1.74, "Al197–O278": 2.2, "Al208–O230": 2.08, "O218–Al228": 1.94, "O226–Al268": 2.11, "O247–Al263": 1.88, "Al251–C286": 2.0, "Al254–O282": 2.07}, "broken_bonds_angstrom": {"C1–O166": 3.5, "C8–O171": 2.92, "O166–Al251": 2.58, "O173–Al249": 2.79, "O174–Al251": 4.95, "O203–Al267": 2.9, "Al207–O282": 3.63, "O227–Al255": 2.5, "O230–Al279": 2.7, "Al234–O247": 3.31}}, {"eV_higher": 0.33, "net_spin_moment_mu_B": 0, "new_bonds_angstrom": {"C1–Al251": 2.11, "C8–Al207": 2.05, "O166–Al277": 1.83, "O166–C286": 1.26, "O170–Al244": 2.25, "O171–C286": 1.31, "O173–Al251": 1.96, "O174–Al234": 1.74, "Al208–O230": 2.03, "O218–Al228": 1.95, "Al222–O282": 2.29, "O226–Al268": 2.23, "Al251–C286": 1.97, "Al254–O282": 2.18}, "broken_bonds_angstrom": {"C1–O166": 3.42, "C8–O171": 2.91, "O166–Al251": 2.56, "O173–Al249": 2.64, "O174–Al251": 4.88, "Al207–O282": 3.53, "O227–Al255": 2.4, "O230–Al279": 2.35, "Al234–O247": 3.28}}, {"eV_higher": 0.58, "net_spin_moment_mu_B": 0, "new_bonds_angstrom": {"C1–Al251": 2.11, "C8–Al207": 1.97, "O166–Al261": 1.78, "O166–Al277": 1.84, "O171–Al251": 1.86, "O171–C286": 1.24, "O174–Al234": 1.78, "Al186–O284": 2.07, "Al193–O225": 2.27, "Al197–O278": 2.09, "Al208–O230": 1.92, "O212–C286": 1.39, "O218–Al228": 1.96, "Al222–O282": 1.92, "O226–Al268": 2.16, "Al228–O240": 1.92, "O247–Al263": 1.92, "Al263–C286": 2.04}, "broken_bonds_angstrom": {"C1–O166": 3.3, "C8–O171": 4.23, "O171–Al207": 3.37, "O171–Al263": 2.99, "O174–Al251": 3.78, "Al207–O282": 3.05, "O227–Al251": 3.12, "Al228–O258": 3.23, "Al234–O247": 3.6, "O240–Al255": 2.55, "Al248–O278": 2.45}}, {"eV_higher": 0.8, "net_spin_moment_mu_B": 0, "new_bonds_angstrom": {"C8–Al207": 2.0, "O166–Al261": 2.12, "O166–Al277": 1.97, "O166–C286": 1.34, "O171–C286": 1.29, "O174–Al234": 1.74, "Al208–O230": 2.07, "O218–Al228": 1.93, "Al222–O282": 1.98, "O247–Al263": 1.9, "Al251–C286": 1.97}, "broken_bonds_angstrom": {"C1–O166": 3.37, "C8–O171": 3.03, "O166–Al251": 2.7, "O171–Al207": 2.38, "O174–Al251": 4.01, "Al207–O282": 3.12, "Al209–O252": 2.42, "Al234–O247": 3.22, "O239–Al255": 2.76}}, {"eV_higher": 0.94, "net_spin_moment_mu_B": 0, "new_bonds_angstrom": {"C8–Al207": 2.07, "O166–Al277": 2.0, "O166–C286": 1.34, "O171–C286": 1.25, "O174–Al234": 1.73, "Al176–O178": 2.27, "Al197–O278": 2.23, "O218–Al228": 1.95, "Al222–O282": 2.21, "O247–Al263": 1.89, "Al254–O282": 2.16, "Al263–C286": 1.99}, "broken_bonds_angstrom": {"C1–O166": 3.79, "C8–O171": 2.96, "O171–Al263": 3.05, "O174–Al251": 4.21, "Al207–O282": 3.51, "Al209–O252": 2.42, "Al234–O247": 3.23, "O239–Al255": 2.79}}, {"eV_higher": 3.13, "net_spin_moment_mu_B": 0, "new_bonds_angstrom": {"C8–Al207": 2.04, "O171–C286": 1.45, "O174–Al234": 1.75, "O218–Al228": 1.95, "Al222–O282": 2.04, "O239–Al251": 1.92, "O247–Al263": 1.94, "Al251–C286": 1.94}, "broken_bonds_angstrom": {"C8–O171": 2.86, "O166–Al251": 2.37, "O174–Al251": 3.74, "Al207–O282": 3.27, "Al209–O252": 2.41, "Al234–O247": 3.09, "O239–Al255": 2.72}}, {"eV_higher": 3.32, "net_spin_moment_mu_B": 0, "new_bonds_angstrom": {"O166–C286": 1.45, "O170–Al244": 2.26, "O171–C286": 1.53, "O174–Al234": 1.78, "O218–Al228": 2.01, "O239–Al251": 1.9, "Al251–C286": 1.96}, "broken_bonds_angstrom": {"C8–O171": 2.8, "O166–Al251": 2.43, "O174–Al251": 3.41, "Al207–O282": 3.62, "O239–Al255": 2.76}}, {"eV_higher": 4.07, "net_spin_moment_mu_B": 0, "new_bonds_angstrom": {"C8–Al207": 2.03, "O166–Al249": 2.15, "O170–Al244": 2.24, "O171–C286": 1.46, "O174–C286": 1.47, "Al222–O282": 1.8, "O247–Al263": 1.97, "Al251–C286": 1.85}, "broken_bonds_angstrom": {"C8–O171": 2.87, "O174–Al251": 3.11, "Al207–O282": 3.25, "Al222–O247": 2.73}}]}}, {"charge": "−3", "formation_energy_eV": {"HSE06": 7.77, "HISS": 9.03, "r²SCAN": 6.1}, "in_HSE06": {"net_spin_moment_mu_B": 1, "atoms": [{"atom": "C286", "bonds_angstrom": {"O171": 1.2, "Al263": 2.043, "Al207": 2.196}, "bond_angles_degrees": [113.2, 119.8, 126.9], "iao_charge": 0.07}, {"atom": "C1", "bonds_angstrom": {"Si16": 1.875, "Si30": 1.881, "Si20": 1.931, "Al251": 2.061}, "bond_angles_degrees": [95.6, 105.0, 107.0, 109.3, 110.3, 128.9], "iao_charge": -1.07, "iao_charge_in_the_clean_stack": -0.55}, {"atom": "O166", "bonds_angstrom": {"Al251": 1.745, "Al261": 1.765, "Al277": 1.842}, "bond_angles_degrees": [98.6, 122.5, 133.8], "iao_charge": -0.91, "iao_charge_in_the_clean_stack": -0.68}, {"atom": "C8", "bonds_angstrom": {"Si20": 1.866, "Si17": 1.875, "Si24": 1.892, "Al207": 2.05}, "bond_angles_degrees": [92.6, 101.1, 106.0, 109.2, 113.1, 133.7], "iao_charge": -1.08, "iao_charge_in_the_clean_stack": -0.56}, {"atom": "O171", "bonds_angstrom": {"C286": 1.2, "Al251": 1.817}, "bond_angles_degrees": [130.9], "iao_charge": -0.3, "iao_charge_in_the_clean_stack": -0.62}, {"atom": "Al207", "bonds_angstrom": {"O237": 1.798, "O178": 1.803, "O170": 1.803, "C8": 2.05, "C286": 2.196}, "iao_charge": 1.1, "iao_charge_in_the_clean_stack": 1.28}, {"atom": "Al263", "bonds_angstrom": {"O174": 1.746, "O283": 1.762, "O247": 1.842, "C286": 2.043, "O167": 2.2}, "iao_charge": 1.22, "iao_charge_in_the_clean_stack": 1.36}, {"atom": "O174", "bonds_angstrom": {"Al263": 1.746, "Al234": 1.785, "Al277": 1.821}, "bond_angles_degrees": [90.1, 128.5, 138.5], "iao_charge": -0.91, "iao_charge_in_the_clean_stack": -0.87}], "new_bonds_angstrom": {"C8–Al207": 2.05, "O166–Al261": 1.76, "O166–Al277": 1.84, "O171–C286": 1.2, "O174–Al234": 1.78, "Al186–O284": 2.02, "Al193–O225": 2.25, "Al197–O278": 2.17, "Al207–C286": 2.2, "Al208–O230": 1.93, "O218–Al228": 1.93, "Al222–O282": 1.97, "Al228–O240": 2.09, "O247–Al263": 1.84, "Al263–C286": 2.04}, "broken_bonds_angstrom": {"C1–O166": 3.34, "C8–O171": 3.64, "O171–Al207": 2.89, "O171–Al263": 2.93, "O174–Al251": 3.88, "Al207–O282": 3.17, "O227–Al251": 3.28, "Al228–O258": 3.19, "Al234–O247": 3.53}, "largest_move_of_a_host_atom_angstrom": {"within 5 Å": 2.61, "beyond": 1.42}, "hirshfeld_spins": {"C286": 0.43, "O171": 0.23, "Al207": 0.08, "Al263": 0.07}, "hyperfine_couplings_MHz": [{"atom": "Al263", "isotope": "Al-27", "isotropic": 154.6, "principal_values": [141.6, 141.8, 180.4]}, {"atom": "C286", "isotope": "C-13", "isotropic": 31.3, "principal_values": [-27.8, -25.7, 147.2]}, {"atom": "O171", "isotope": "O-17", "isotropic": -24.7, "principal_values": [-109.2, 15.8, 19.3]}, {"atom": "Al207", "isotope": "Al-27", "isotropic": 17.4, "principal_values": [6.2, 6.9, 38.9]}], "localised_orbitals": [{"eV": 3.37, "spin": "down", "filling": 0.0, "share_on_the_near_atoms": 0.93, "largest_shares": {"C286": 0.42, "O171": 0.2, "Al263": 0.08, "Al207": 0.08}}, {"eV": 3.91, "spin": "up", "filling": 0.0, "share_on_the_near_atoms": 0.92, "largest_shares": {"C286": 0.55, "O171": 0.17}}, {"eV": 4.21, "spin": "down", "filling": 0.0, "share_on_the_near_atoms": 0.85, "largest_shares": {"C286": 0.51, "O171": 0.15}}], "included_correction_for_periodic_images_eV": 0.97, "near_atoms_angstrom": {"O171": [0.18, -0.18, -0.48], "Al251": [-1.18, 0.6, 0.44], "C286": [1.37, -0.1, -0.34], "O166": [-0.72, 2.19, -0.13], "C1": [-0.84, -0.01, 2.38], "O229": [-2.59, 0.4, -0.6], "O227": [-1.47, -2.29, -1.08], "O178": [1.02, -2.73, -0.31], "Al207": [2.24, -1.85, 0.68], "Al249": [-0.67, -2.94, 0.43], "Al263": [2.57, 1.47, -0.85], "O167": [1.83, 2.37, 1.01], "O174": [1.42, 2.32, -1.86], "Si20": [0.43, -1.31, 3.04], "O212": [1.96, -1.19, -2.5], "Al277": [-0.31, 2.87, -1.79], "C8": [2.16, -0.91, 2.49], "Si16": [1.69, 3.02], "Al261": [-1.29, 3.67, 0.64], "O237": [3.72, -1.37, -0.24], "Si30": [-2.5, -0.54, 3.08], "Si17": [2.61, 0.82, 3.08], "O247": [3.8, 0.55], "Al234": [1.4, 2.45, -3.64], "O283": [3.79, 2.7, -0.53], "O170": [3.08, -3.35, 1.22], "Si24": [3.46, 3.24]}}, "change of HSE06's formation energy in a cell of twice the area, eV": -0.52, "higher_forms_without_the_electronic_search": {"r²SCAN": [{"net_spin_moment_mu_B": 1, "new_bonds_angstrom": {"C1–Al251": 2.13, "C8–Al207": 2.11, "O166–C286": 1.42, "O170–Al244": 2.24, "O171–Al251": 1.9, "O171–C286": 1.36, "O174–Al234": 1.73, "Al176–O178": 2.24, "Al197–O278": 2.14, "Al208–O230": 1.99, "O218–Al228": 1.95, "O226–Al268": 2.07, "O247–Al263": 1.83, "Al254–O282": 2.03, "Al263–C286": 1.92}, "broken_bonds_angstrom": {"C1–O166": 3.3, "C8–O171": 2.82, "O167–Al263": 2.56, "O171–Al263": 3.11, "O173–Al249": 2.39, "O174–Al251": 4.5, "Al188–O283": 2.47, "O203–Al267": 2.75, "Al207–O282": 3.67, "O227–Al255": 2.48, "O230–Al279": 2.9, "Al234–O247": 3.42}}, {"eV_higher": 0.77, "net_spin_moment_mu_B": 1, "new_bonds_angstrom": {"C1–Al251": 2.09, "C8–Al207": 2.05, "O166–Al261": 2.05, "O166–Al277": 1.84, "O166–C286": 1.43, "O170–Al244": 2.09, "O171–C286": 1.4, "O173–Al251": 2.02, "O174–Al234": 1.74, "Al197–O278": 2.21, "Al208–O230": 2.07, "O218–Al228": 1.95, "O226–Al268": 2.08, "O247–Al263": 1.92, "Al251–C286": 1.93, "Al254–O282": 2.04}, "broken_bonds_angstrom": {"C1–O166": 3.37, "C8–O171": 2.95, "O166–Al251": 2.7, "O173–Al249": 2.69, "O174–Al251": 4.78, "O203–Al267": 2.87, "Al207–O282": 3.7, "O227–Al255": 2.4, "O230–Al279": 2.77, "Al234–O247": 3.24}}, {"eV_higher": 0.82, "net_spin_moment_mu_B": 1, "new_bonds_angstrom": {"C8–Al207": 2.0, "O166–Al261": 1.95, "O166–Al277": 1.88, "O166–C286": 1.43, "O171–C286": 1.37, "O174–Al234": 1.73, "Al208–O230": 2.07, "O218–Al228": 1.94, "Al222–O282": 1.99, "O239–Al251": 1.9, "O247–Al263": 1.92, "Al251–C286": 1.89}, "broken_bonds_angstrom": {"C1–O166": 3.46, "C8–O171": 2.99, "O166–Al251": 2.73, "O174–Al251": 4.0, "Al207–O282": 3.18, "Al209–O252": 2.41, "Al234–O247": 3.18, "O239–Al255": 2.71}}, {"eV_higher": 2.25, "net_spin_moment_mu_B": 1, "new_bonds_angstrom": {"C8–Al207": 2.02, "O166–Al261": 1.69, "O166–Al277": 1.73, "O171–C286": 1.31, "O174–Al234": 1.77, "Al208–O230": 1.93, "O218–Al228": 2.25, "Al222–O282": 1.93, "O225–Al228": 1.93, "O247–Al263": 1.86, "Al251–C286": 1.92, "Al277–C286": 2.13}, "broken_bonds_angstrom": {"C1–O166": 3.49, "C8–O171": 3.13, "O166–Al251": 3.0, "O174–Al251": 4.33, "Al207–O282": 3.04, "Al209–O252": 2.53, "O225–Al261": 2.64, "Al228–O258": 3.39, "Al234–O247": 3.41, "O239–Al255": 2.57, "O241–Al277": 3.02}}]}}, {"charge": "−4", "formation_energy_eV": {"HSE06": 9.8, "HISS": 11.28, "r²SCAN": 8.31}, "in_HSE06": {"net_spin_moment_mu_B": 0, "atoms": [{"atom": "C286", "bonds_angstrom": {"O171": 1.288, "Al263": 1.989, "Al207": 2.038}, "bond_angles_degrees": [109.3, 121.4, 129.2], "iao_charge": -0.16}, {"atom": "C1", "bonds_angstrom": {"Si30": 1.873, "Si16": 1.897, "Si20": 1.907, "Al251": 2.021}, "bond_angles_degrees": [99.9, 104.9, 106.9, 109.7, 110.7, 124.1], "iao_charge": -1.08, "iao_charge_in_the_clean_stack": -0.55}, {"atom": "O166", "bonds_angstrom": {"Al251": 1.745, "Al277": 1.748, "Al261": 1.754}, "bond_angles_degrees": [97.7, 110.8, 151.2], "iao_charge": -0.93, "iao_charge_in_the_clean_stack": -0.68}, {"atom": "C8", "bonds_angstrom": {"Si20": 1.856, "Si17": 1.857, "Si24": 1.867, "Al207": 2.078}, "bond_angles_degrees": [97.1, 99.4, 107.5, 110.0, 113.2, 129.1], "iao_charge": -1.1, "iao_charge_in_the_clean_stack": -0.56}, {"atom": "O171", "bonds_angstrom": {"C286": 1.288, "Al251": 1.811, "Al277": 2.287}, "bond_angles_degrees": [88.3, 116.5, 125.1], "iao_charge": -0.44, "iao_charge_in_the_clean_stack": -0.62}, {"atom": "O157", "bonds_angstrom": {"Si142": 1.638, "Al248": 1.819}, "bond_angles_degrees": [124.9], "iao_charge": -0.88, "iao_charge_in_the_clean_stack": -0.86}, {"atom": "Al268", "bonds_angstrom": {"O278": 1.834, "O257": 1.874, "O226": 1.934, "O152": 1.938, "O153": 1.95}, "iao_charge": 1.28, "iao_charge_in_the_clean_stack": 1.31}, {"atom": "O160", "bonds_angstrom": {"Si145": 1.649, "Al248": 1.861, "Al264": 2.025}, "bond_angles_degrees": [93.8, 128.5, 130.0], "iao_charge": -0.86, "iao_charge_in_the_clean_stack": -0.84}], "new_bonds_angstrom": {"C1–Al251": 2.02, "C8–Al207": 2.08, "O161–Al201": 2.02, "O166–Al261": 1.75, "O166–Al277": 1.75, "O170–Al244": 2.13, "O171–Al251": 1.81, "O171–Al277": 2.29, "O171–C286": 1.29, "O174–Al234": 1.76, "Al186–O284": 1.9, "Al197–O278": 2.03, "Al207–C286": 2.04, "Al208–O230": 1.83, "O218–Al228": 1.86, "Al222–O282": 2.01, "O226–Al268": 1.93, "Al228–O240": 1.97, "O241–Al279": 1.95, "O247–Al263": 1.8, "Al263–C286": 1.99}, "broken_bonds_angstrom": {"C1–O166": 3.04, "C8–O171": 3.93, "O157–Al268": 2.54, "O160–Al201": 2.5, "O167–Al263": 2.56, "O171–Al207": 3.02, "O171–Al263": 2.7, "O174–Al251": 4.11, "O181–Al269": 2.7, "Al185–O218": 2.36, "Al207–O282": 3.32, "O215–Al265": 2.96, "O227–Al251": 3.08, "Al228–O258": 3.19, "O230–Al279": 3.17, "Al234–O247": 3.71, "O241–Al277": 2.83, "Al248–O278": 2.64}, "largest_move_of_a_host_atom_angstrom": {"within 5 Å": 2.67, "beyond": 1.71}, "localised_orbitals": [{"eV": 1.43, "spin": "both", "filling": 1.0, "share_on_the_near_atoms": 0.87, "largest_shares": {"O171": 0.15, "C8": 0.1, "Al263": 0.08}}, {"eV": 4.65, "spin": "both", "filling": 0.0, "share_on_the_near_atoms": 0.61, "largest_shares": {"C286": 0.36, "O171": 0.1}}], "included_correction_for_periodic_images_eV": 1.47, "near_atoms_angstrom": {"O171": [0.22, 0.24, -0.69], "Al251": [-1.17, 0.35, 0.46], "C286": [1.44, -0.04], "O166": [-0.98, 2.07, 0.23], "C1": [-0.83, -0.04, 2.41], "O229": [-2.6, 0.22, -0.61], "Al277": [-0.19, 2.41, -1.29], "Al207": [2.16, -1.68, 0.61], "O227": [-1.43, -2.32, -1.06], "O178": [1.04, -2.82, -0.33], "Al249": [-0.63, -3.05, 0.4], "O167": [1.71, 2.45, 1.03], "Al263": [2.66, 1.36, -1.08], "Si20": [0.44, -1.31, 3.05], "O174": [1.48, 2.4, -1.92], "O212": [2.02, -1.22, -2.48], "C8": [2.17, -0.88, 2.53], "Si16": [-0.39, 1.71, 3.02], "Al261": [-1.3, 3.72, 0.71], "Si30": [-2.5, -0.54, 3.1], "Si17": [2.59, 0.84, 3.08], "Si24": [3.46, -2.03, 3.25], "O226": [0.79, 1.41, -7.4], "O278": [3.56, 1.24, -7.29], "O257": [2.46, 3.84, -7.29], "Al264": [-2.68, 0.67, -8.27], "Al268": [2.33, 2.23, -8.23], "O152": [2.41, 0.7, -9.42], "Al248": [-5.25, 1.88, -8.44], "O153": [1.47, 3.54, -9.39], "O160": [-3.74, -9.52], "O157": [4.53, 2.69, -9.4], "Si145": [-3.65, 2.04, -11.16], "Si142": [4.5, 2.81, -11.03]}}, "change of HSE06's formation energy in a cell of twice the area, eV": -0.23, "higher_forms_without_the_electronic_search": {"HSE06": [{"eV_higher": 0.53, "net_spin_moment_mu_B": 0, "new_bonds_angstrom": {"C1–Al251": 2.03, "C8–Al207": 2.04, "O161–Al201": 2.02, "O166–Al261": 1.76, "O166–Al277": 1.8, "O170–Al244": 2.23, "O171–C286": 1.28, "O174–Al234": 1.73, "Al186–O284": 1.92, "Al197–O278": 1.94, "Al208–O230": 1.77, "O218–Al228": 1.84, "Al222–O282": 1.97, "O241–Al279": 1.93, "O247–Al263": 1.78, "Al251–C286": 1.96}, "broken_bonds_angstrom": {"C1–O166": 2.96, "C8–O171": 2.95, "O157–Al268": 2.71, "O159–Al197": 2.45, "O160–Al201": 2.52, "O167–Al263": 2.5, "O174–Al251": 4.35, "O181–Al269": 2.65, "Al185–O218": 2.32, "Al207–O282": 3.26, "Al208–O275": 3.21, "O227–Al251": 2.95, "Al228–O284": 2.56, "O230–Al279": 3.25, "Al234–O247": 3.57, "O241–Al277": 3.0, "Al248–O278": 2.73}}], "r²SCAN": [{"eV_higher": 0.12, "net_spin_moment_mu_B": 0, "new_bonds_angstrom": {"C1–Al251": 2.04, "C8–Al207": 2.04, "O166–Al261": 1.77, "O166–Al277": 1.8, "O170–Al244": 2.21, "O171–C286": 1.3, "O174–Al234": 1.73, "Al186–O284": 1.99, "Al197–O278": 2.08, "O218–Al228": 1.86, "Al222–O282": 2.02, "O226–Al268": 1.94, "O241–Al279": 1.97, "O247–Al263": 1.8, "Al251–C286": 1.95, "Al277–C286": 2.07}, "broken_bonds_angstrom": {"C1–O166": 2.94, "C8–O171": 2.95, "O157–Al268": 2.45, "O167–Al263": 2.41, "O174–Al251": 4.32, "O181–Al269": 2.55, "Al207–O282": 3.29, "O227–Al251": 2.9, "O230–Al279": 3.05, "Al234–O247": 3.49, "O241–Al277": 2.94, "Al248–O278": 2.51}}, {"eV_higher": 1.85, "net_spin_moment_mu_B": 0, "new_bonds_angstrom": {"C8–Al207": 2.0, "O166–Al261": 1.68, "O166–Al277": 1.71, "O171–C286": 1.31, "O174–Al234": 1.76, "O184–Al210": 2.12, "Al186–O284": 2.07, "Al208–O230": 1.93, "O218–Al228": 2.26, "Al222–O282": 1.93, "O225–Al228": 1.9, "O239–Al251": 1.9, "Al251–C286": 1.92, "Al277–C286": 2.14}, "broken_bonds_angstrom": {"C1–O166": 3.42, "C8–O171": 3.13, "O166–Al251": 2.96, "O174–Al251": 4.35, "Al207–O282": 3.06, "Al209–O252": 2.54, "O225–Al261": 2.69, "Al228–O258": 3.38, "Al234–O247": 3.41, "O239–Al255": 2.54, "O241–Al277": 3.02}}]}}], "to_add_to_HSE06's_formation_energies_eV": {"with C from 4H-SiC that is in equilibrium with the element Si": 0.55}, "agreement_of_the_functionals": {"formation_energies_of_one_sign": "5 of 5"}, "run_times": ["r²SCAN relaxation in our DFT code, 44 runs (285 to 286 atoms): 49 to 901 s each on 16 vCPUs (AMD EPYC, AMD EPYC 9755, Intel Xeon, Intel Xeon 6975P-C).", "search of the defect's forms with the learned potential PET-MAD, 2 runs (286 atoms): 749 to 2,032 s each on 16 vCPUs (AMD EPYC, Intel Xeon).", "r²SCAN single point with a search for lower states in our DFT code, 9 runs (285 to 286 atoms): 80 to 496 s each on 16 vCPUs (AMD EPYC, Intel Xeon, Intel Xeon 6975P-C).", "r²SCAN rough single points on the proposed forms in our DFT code, 8 runs (286 atoms): 94 to 317 s each on 16 vCPUs (AMD EPYC 9755, Intel Xeon, Intel Xeon Platinum 8124M).", "relaxations with a learned potential, and not DFT, 14 runs (286 atoms): 6 to 30 s each on one shared H100.", "r²SCAN single point with a search for lower states in our DFT code, 5 runs (286 atoms): 10 to 21 s each on one H100.", "HSE06 relaxation in our DFT code (285 atoms): 221 s on 16 vCPUs (AMD EPYC).", "HSE06 single point with a search for lower states in our DFT code (285 atoms): 33 s on one H200.", "HSE06 relaxation in our DFT code, 16 runs (286 to 571 atoms): 16 to 103 s each on one H100.", "HSE06 single point with a search for lower states in our DFT code, 13 runs (286 atoms): 30 to 74 s each on one H100.", "r²SCAN relaxation in our DFT code, 9 runs (285 to 286 atoms): 10 to 31 s each on one H100.", "HISS single point with a search for lower states in our DFT code, 5 runs (286 atoms): 48 to 69 s each on one H100.", "HISS single point with a search for lower states in our DFT code (285 atoms): 75 s on one H200.", "TASK single point with a search for lower states in our DFT code, 5 runs (286 atoms): 13 to 18 s each on one H100.", "TASK single point with a search for lower states in our DFT code (285 atoms): 85 s on 16 vCPUs (AMD EPYC)."]}